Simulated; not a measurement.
{"formula": "MnTiO3", "space_group": "R-3", "property": "the electronic and static permittivities, Born charges and optical vibrations at Γ", "method": {"name": "the dielectric response, starting from the crystal as relaxed in r²SCAN+rVV10", "program": "our DFT code", "run_in": "r²SCAN+rVV10, with HSE06's ε∞", "as_run": ["Our DFT code calculated the vibrations at Γ and the Born charges in r²SCAN+rVV10, from the forces and the Berry phases with atoms moved, for the relaxed crystal, in its magnetic order. Perturbation theory here doesn't take that functional with spin, so the electronic permittivity is HSE06's, on the same structure. In our tests HSE06's electronic permittivity was 5% below the measured one in MnO, and 7 to 25% below PBEsol+U's in four oxides."], "by_quantity": ["birefringence: HSE06, on the structure from r²SCAN+rVV10, of the electrons alone, at long wavelengths; in size", "electronic permittivity: HSE06, on the structure from r²SCAN+rVV10", "refractive index: HSE06, on the structure from r²SCAN+rVV10, of the electrons alone, at long wavelengths"], "in_general": "Perturbation theory gives the electronic permittivity and, except in most magnets, the Born charges. Where it can't take the ground state's functional, another stands in. Harmonic vibrations give the ions' part. Against measurements, r²SCAN's electronic permittivity was typically 5% off (HSE06's 2%), at worst 31% high or 66% low, and the top frequency 3%. Across 120 crystals, r²SCAN's static permittivity was typically 4% off below 20, and 21% above. Our DFT code gives the electrons' response and force constants. A repeat uses VASP. Our own scripts take slopes where runs give only forces or Berry phases, impose symmetry and sum rules, find the modes, and apply Gonze and Lee's formulas."}, "notes": ["Our DFT code calculated the vibrations at Γ and the Born charges in r²SCAN+rVV10, from the forces and the Berry phases with atoms moved, for the relaxed crystal, in its magnetic order. Perturbation theory here doesn't take that functional with spin, so the electronic permittivity is HSE06's, on the same structure. In our tests HSE06's electronic permittivity was 5% below the measured one in MnO, and 7 to 25% below PBEsol+U's in four oxides."], "structure": {"cell": {"a": 5.106, "c": 14.146}, "sites": [["Mn", "6c", 0, 0, 0.1419], ["Ti", "6c", 0, 0, 0.3532], ["O", "18f", 0.0155, 0.3745, 0.9218]], "relaxed_in": "r²SCAN+rVV10", "starting_structure": "a measured one from the Crystallography Open Database"}, "values": {"electronic_permittivity": "5.21 (in HSE06, on the structure from r²SCAN+rVV10)", "static_permittivity": 21.4, "refractive_index": "2.282 (in HSE06, on the structure from r²SCAN+rVV10)", "birefringence": "0.173 (in HSE06, on the structure from r²SCAN+rVV10)", "lowest_optical_vibration_at_Γ_in_cm⁻¹": "166 (in r²SCAN+rVV10)", "highest_vibration_at_Γ_without_the_longitudinal_shift_in_cm⁻¹": "670 (in r²SCAN+rVV10)", "highest_vibration_at_Γ_with_the_longitudinal_shift_in_cm⁻¹": 774}, "notes_on_the_results": {"notes": ["Electronic permittivity ε∞, with the ions held: 5.47 in the plane of a and b and 4.69 along c, with a mean of 5.21. Well below the gap and above the vibrations, the mean gives a refractive index of 2.282, and the birefringence is 0.173, with the lower index for a field along c.", "Born charges in e, as means over directions: Mn +2.61, Ti +5.09 (principal values +3.67, +5.80 and +5.80), O −2.57 (principal values −3.80, −2.51 and −1.39).", "Static permittivity, with the ions free and the cell held: 24.0 in the plane of a and b and 16.3 along c, with a mean of 21.4. Of the 16.2 that the ions add to the mean, 6.71 comes from the vibration at 289 cm⁻¹ (kinetic energy 73% O and 22% Ti), 2.77 from that at 226 cm⁻¹ (53% Mn and 44% O) and 2.30 from that at 410 cm⁻¹ (92% O). The lowest vibration that adds 0.1 or more is at 215 cm⁻¹ (58% Mn, 26% Ti and 17% O), and adds 1.40. The polar vibrations' mean frequency, weighted by what each adds and taken over inverse squares, is 292 cm⁻¹.", "Optical vibrations at Γ, without the longitudinal shift, run from 166 to 670 cm⁻¹, and number 27. The lowest one's kinetic energy is 88% Mn, and the highest one's 95% O. With the field that a long polar wave brings, the highest frequency in any direction is 774 cm⁻¹, and that vibration's kinetic energy is 68% O and 29% Ti.", "For comparison, the crystal was relaxed again and calculated wholly in PBEsol, with a U of 3.9 eV on Mn, without dispersion forces. Its volume there is 1.8% larger. That gives a mean electronic permittivity of 5.94 and a static one of 23.2, with the lowest vibration at 160 cm⁻¹."]}, "run_times": {"this_calculation": ["Our DFT code, r²SCAN+rVV10 finite-difference Γ-point phonons with their ground state (10 atoms, 162 k-points, spin-polarised): 7.8 min on 16 vCPUs (Intel Xeon).", "Our DFT code, r²SCAN+rVV10 single point with Berry-phase polarisation (10 atoms, 6×6×6 k-mesh, spin-polarised): 59 s on 4 vCPUs (Intel Xeon).", "Our DFT code, r²SCAN+rVV10 single point with Berry-phase polarisation, 10 runs (10 atoms, 6×6×6 k-mesh, spin-polarised): 27 to 60 s each on 16 vCPUs, summing to 7.0 min.", "Our DFT code, HSE06 single point (10 atoms, 50 k-points, spin-polarised): 45 s on 16 vCPUs (Intel Xeon).", "Our DFT code, HSE06 DFPT permittivity and Born charges with their ground state (10 atoms, 50 k-points, spin-polarised): 5.1 min on 16 vCPUs (Intel Xeon).", "Our DFT code, PBEsol+U single point, 2 runs (10 atoms, spin-polarised): 15 s (98 k-points) and 25 s (432 k-points) on 4 vCPUs.", "Our DFT code, PBEsol+U relaxation (10 atoms, 98 k-points, spin-polarised, 6 steps): 24 s on 4 vCPUs (AMD EPYC).", "Our DFT code, PBEsol+U single point with band energies (10 atoms, 432 k-points, bands at 92 k-points, spin-polarised): 17 s on 16 vCPUs (AMD EPYC).", "Our DFT code, PBEsol+U single point with band energies, 2 runs (10 atoms, 432 k-points, spin-polarised): 27 s (bands at 37 k-points) and 75 s (bands at 52 k-points) on 4 vCPUs.", "Our DFT code, PBEsol+U DFPT Γ-point phonons, permittivity and Born charges with their ground state (10 atoms, 162 k-points, spin-polarised): 3.3 min on 16 vCPUs (AMD EPYC).", "Together these used 6.7 vCPU-hours."]}}